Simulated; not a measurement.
{"formula": "NdTl", "space_group": "Pm-3m", "property": "electron–phonon coupling and superconductivity", "method": {"name": "Harmonic phonons and their coupling to the electrons by linear response in r²SCAN, without spin–orbit coupling, and then the isotropic Eliashberg equations, with an assumed μ* of 0.13, the conventional value (arXiv:cond-mat/9604124), which we take at the phonons' root mean square energy", "program": "our DFT code", "known_error": "In our tests on 39 superconductors it gave 0.3 to 5.5 times the measured transition temperature, and typically 1.3 times, on 20 its λ was typically 1.5 times the value inferred from experiment, and a few metals that hardly superconduct, or don't, got transitions of up to 12 K, but no crystal in those tests has 4f moments."}, "notes": ["The mesh of phonons stands for a supercell 16 Å wide. The electrons' smearing of 0.4 eV, with which the phonons were calculated, can hide a weak charge-density wave.", "The 4f moments of Nd, which would break the pairs and could remove any transition, are left out. Spin–orbit coupling is left out, which may matter with Tl.", "A transition temperature of zero means that none was found down to 0.1 K.", "The remaining notes are on the crystal's structure and ground state.", "Nd is calculated as trivalent, with its 4f electrons held in the core, so their moment and levels are left out. Its PAW file is pslibrary's, regenerated with an added f projector that was set by agreement with VASP.", "The ground state's values with spin–orbit coupling are our DFT code's without it, plus the changes that VASP finds in r²SCAN, since our DFT code can't add it with our PAW files that hold 4f electrons in the core."], "structure": {"cell": {"a": 3.886}, "sites": [["Nd", "1a", 0, 0, 0], ["Tl", "1b", 0.5, 0.5, 0.5]], "relaxed_in": "r²SCAN", "starting_structure": "a measured one from the Crystallography Open Database"}, "values": {"electron_phonon_coupling_lambda": 0.28, "lambda_by_the_element_that_moves": {"Nd": 0.12, "Tl": 0.16}, "three_lowest_branches_share_of_lambda_percent": 69, "most_strongly_coupled_share_of_the_zone_that_gives_half_of_lambda_percent": 16, "superconducting_temperature_without_4f_moments_K": 0.0, "superconducting_temperature_at_other_mu_star_without_4f_moments_K": {"0.10": 0, "0.16": 0}, "superconducting_temperature_anisotropic_without_4f_moments_K": 0.0, "sommerfeld_coefficient_with_phonon_enhancement_mJ_per_K2_per_mol_of_formula_units": 4.0, "states_of_both_spins_at_fermi_level_per_eV_per_atom": 0.67, "plasma_energy_eV": 3.5, "root_mean_square_fermi_speed_1e6_m_per_s": 0.46, "coupling_weighted_logarithmic_mean_phonon_energy_meV": 5.6, "coupling_weighted_root_mean_square_phonon_energy_meV": 8.0, "lambda_times_mean_square_phonon_energy_meV2": 18, "phonon_energy_below_which_half_of_lambda_lies_meV": 5.9, "highest_phonon_energy_meV": 17}, "ground_state": {"method": "r²SCAN", "program": "our DFT code", "energy_above_hull_meV_per_atom": 0, "magnetic_order_without_4f_moments": "none"}, "notes_on_the_results": {"notes": ["With an eighth of the points on the mesh for the Fermi surface, λ comes out 2% higher. The full mesh's density of states is within 3% of the converged one. The phonons' own mesh wasn't refined. The phonons were calculated directly at only some of the wavevectors that would double the primitive cell, so an instability there could be missed. They are only interpolated at q = (0.5, 0, 0) and q = (0.5, 0.5, 0) in the reciprocal axes of the cell that is given."]}, "run_times": {"this_property": ["Our DFT code, r²SCAN single point (2 atoms, 256 k-points): 2 s on 4 vCPUs (Intel Xeon).", "Our DFT code, r²SCAN relaxation, 2 runs (2 atoms, 2 steps): 5 s (1,458 k-points) and 19 s (3,456 k-points) on 4 vCPUs (Intel Xeon).", "Our DFT code, r²SCAN DFPT electron–phonon coupling with its ground state, Boltzmann resistivity and Eliashberg equations (2 atoms, 1,458 k-points, 54-point q-mesh, 21,296-point fine k- and q-mesh): 13 min on 16 vCPUs (Intel Xeon).", "Together these used 3.6 vCPU-hours."]}}